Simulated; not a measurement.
{"formula": "FeIr3", "space_group": "Pm-3m", "property": "surface energy and work function", "of": {"face": "(1 0 0)", "terminations": ["2 Ir, with FeIr at 1.89 Å beneath it as cut", "FeIr, with 2 Ir at 1.89 Å beneath it as cut"]}, "method": {"name": "r²SCAN on a slab", "program": "dft", "known_error": "In our r²SCAN tests on four faces of Fe and Ni, work functions were 0.25 to 1.0 eV too low, and Fe's mean surface energy matched measurement; other magnets' are untested."}, "notes": ["The slab was started in the crystal's magnetic order, and no other was tried at the face.", "The surface stress is rough: in our test on one face of a metal, it went from 0.8 to 1.9 N/m with the mesh and the thickness.", "The moments are sizes, for each element's outermost atoms, however deep those lie. Each is within a sphere whose radius is about 0.4 of its atom's shortest bond, so a change in that bond at the face changes the value by that alone.", "The cut breaks 27.4 Fe–Ir (2.69 Å) and 27.4 Ir–Ir (2.69 Å) bonds per nm², for the two new faces together.", "The slab's two sides differ, so its energy and stress are their means, and any pair of numbers is in the order of the terminations.", "The slab is bare and stoichiometric. A learned potential (PET-OMat) chose its cut and starting positions, from which r²SCAN relaxed it, with its middle held. A reconstruction may have been missed, and no other thickness was tried.", "The values leave out spin–orbit coupling.", "The remaining notes are on the crystal's structure and ground state.", "A real form can lie above another if it is made at high pressure or temperature. DFT can also misrank two forms, as r²SCAN puts rutile above anatase, and hcp Co above bcc.", "r²SCAN puts the magnetic metals Cr, Fe and Co too low in energy beside many of their compounds, so one that has been made can seem unstable, most of all where that element is among its competing phases.", "r²SCAN can give a metal moments that are too large, or that the real one lacks, and can choose the wrong order."], "caution": "The crystal's structure or ground state is in some doubt; see the notes after the results.", "structure": {"cell": {"a": 3.806}, "sites": [["Fe", "1a", 0, 0, 0], ["Ir", "3c", 0, 0.5, 0.5]], "relaxed_in": "r²SCAN", "starting_structure": "a calculated one from the Materials Project", "slab": {"atoms": 16, "thickness_A": 15.1, "surface_cell": {"a": 3.82, "b": 3.82, "gamma": 90.0}}}, "values": {"mean_surface_energy_J_per_m2": 2.97, "work_function_eV": [5.31, 5.1], "mean_tensile_surface_stress_averaged_over_directions_N_per_m": 3.3, "outer_atoms_move_out_from_slab_middle_A": [{"Ir": -0.07}, {"Fe": -0.09, "Ir": -0.05}], "moment_within_spheres_of_topmost_atoms_μB": [{"Fe": 3.27}, {"Fe": 3.35}], "their_moment_within_spheres_in_the_crystal_μB": [{"Fe": 3.21}, {"Fe": 3.21}]}, "ground_state": {"method": "r²SCAN", "program": "dft", "energy_above_hull_meV_per_atom": 31, "magnetic_order": "antiferromagnetic"}, "notes_on_the_results": {"notes": ["The remaining notes are on the crystal's structure and ground state.", "Another structure of this formula, one from the Materials Project in space group I4/mmm, lies 16 meV per atom below the crystal.", "In its magnetic order, a distortion strains the crystal by up to 0.6%, which is averaged out in the structure that is given."]}, "run_times": {"this_property": ["The learned potential PET-OMat, screening and relaxations of candidate slabs, 3 runs (at most 96 atoms): from 29 s (1 face) to 60 s (8 faces) on 16 vCPUs (AMD EPYC), summing to 2.0 min.", "r²SCAN relaxation in a fixed cell, 4 runs (spin-polarised, cell with vacuum): from 92 s (16 atoms, 100 k-points, 4 steps) to 11 min (32 atoms, 35 k-points, 5 steps) on 16 vCPUs, summing to 21 min.", "r²SCAN single point, 7 runs (spin-polarised): from 15 s (8 atoms, 2,025 k-points) to 5.5 min (40 atoms, 66 k-points, cell with vacuum) on 16 vCPUs, summing to 21 min.", "Together these used 12 vCPU-hours.", "These runs were for 4 cuts of its faces together."]}}